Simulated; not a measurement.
{"formula": "Ti6CoGe2", "space_group": "P-62m", "property": "magnetic moments under pressure", "method": {"name": "r²SCAN, from cells of slightly less and more volume with the shape and atoms relaxed, at 0 K", "program": "dft", "known_error": "In our tests of r²SCAN on three strongly magnetic metals, the net moment's fall with pressure was within 12% of the measured one in two of them, but three times too small in YFe₂, and in 29 crystals whose d ln m/d ln V was 1 or more, another meta-GGA found no magnetic order in half, and typically differed by a factor of two in the rest."}, "notes": ["The remaining notes are on the crystal's structure and ground state.", "r²SCAN puts the magnetic metals Cr, Fe and Co too low in energy beside many of their compounds, so one that has been made can seem unstable, most of all where that element is among its competing phases."], "caution": "The crystal's structure or ground state is in some doubt; see the notes after the results.", "values": {"log_moment_slope_with_log_volume": 6.19, "hydrostatic_bulk_modulus_GPa": 138}, "structure": {"cell": {"a": 7.142, "c": 3.185}, "sites": [["Ti", "3f", 0.4028, 0, 0], ["Ti", "3g", 0.7499, 0, 0.5], ["Co", "1a", 0, 0, 0], ["Ge", "2d", "1/3", "2/3", 0.5]], "relaxed_in": "r²SCAN", "starting_structure": "a guess, made by putting other elements into a known structure and scaling its cell"}, "ground_state": {"method": "r²SCAN", "program": "dft", "energy_above_hull_meV_per_atom": 23, "magnetic_order": "antiferromagnetic"}, "notes_on_the_results": {"notes": ["With 2% less and more volume (steps of 0.02 in ln V), and the shape and atoms relaxed, in the same magnetic order, the pressure changes by +2.87 and −2.64 GPa, which is a bulk modulus of 138 GPa. Each 1% of volume changes a by 0.26% and c by 0.48%.", "The integral of the spin density's size, which is 0.27 μB per atom, changes by −13.05% when squeezed and by +11.71% when stretched, so d ln m/d ln V is 6.19.", "The remaining notes are on the crystal's structure and ground state.", "DFT often gives a metal weak moments that the real one lacks, so this one's may not be real."]}, "run_times": {"this_property": ["r²SCAN relaxation in a fixed cell, 8 runs (18 atoms, 320 k-points, spin-polarised): from 2.1 min (1 step) to 5.2 min (4 steps) on 16 vCPUs (Intel Xeon), summing to 27 min."]}}